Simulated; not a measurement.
{"formula": "Sc2(SeO4)3", "space_group": "P2_1/c", "property": "spin–orbit splittings at the band edges", "method": {"name": "r²SCAN with spin–orbit coupling", "program": "dft", "known_error": "In our tests on 11 semiconductors with no atom heavier than tellurium, r²SCAN's split-off energies were typically 5% under the measured ones (in Carrier and Wei, arXiv:cond-mat/0403409), while its gaps are usually too narrow, and its spin splittings have had only one test against measurement (Sakano et al., arXiv:1205.3005)."}, "notes": ["The bands, and so the gap, were made self-consistent with spin–orbit coupling, with no atom moved.", "The crystal has an inversion, which with time reversal keeps every level twofold, so no band's spins are split.", "The remaining notes are on the crystal's structure and ground state.", "The gap in r²SCAN is typically 20 to 30% too narrow, by our tests."], "structure": {"cell": {"a": 8.913, "b": 9.224, "c": 15.2, "beta": 124.86}, "sites": [["Sc", "4e", 0.1315, 0.0318, 0.3844], ["Sc", "4e", 0.3691, 0.0335, 0.1175], ["Se", "4e", 0.0416, 0.7472, 0.5068], ["Se", "4e", 0.2453, 0.1229, 0.849], ["Se", "4e", 0.4672, 0.6167, 0.8569], ["O", "4e", 0.0158, 0.625, 0.9246], ["O", "4e", 0.0351, 0.6875, 0.1049], ["O", "4e", 0.0584, 0.0262, 0.777], ["O", "4e", 0.1239, 0.1312, 0.0645], ["O", "4e", 0.2024, 0.2034, 0.3262], ["O", "4e", 0.2382, 0.6676, 0.5565], ["O", "4e", 0.3212, 0.0772, 0.5459], ["O", "4e", 0.3337, 0.6064, 0.8987], ["O", "4e", 0.3396, 0.0895, 0.9759], ["O", "4e", 0.388, 0.0817, 0.8182], ["O", "4e", 0.3953, 0.0002, 0.2601], ["O", "4e", 0.4635, 0.7194, 0.3149]], "relaxed_in": "r²SCAN", "starting_structure": "a measured one from the Crystallography Open Database"}, "values": {"r²SCAN_gap_without_the_coupling_eV": 4.67, "r²SCAN_gap_with_the_coupling_eV": 4.67, "valence_top_at": "Γ", "conduction_bottom_at": "Γ", "valence_spin_splitting_meV": 0, "valence_spin_splitting_coefficient_α_eV_Å": 0, "conduction_spin_splitting_meV": 0, "conduction_spin_splitting_coefficient_α_eV_Å": 0}, "ground_state": {"method": "r²SCAN", "program": "dft", "energy_above_hull_meV_per_atom": 0, "magnetic_order": "none"}, "notes_on_the_results": {"notes": ["Without the coupling, neither edge is a threefold level that lies clear of the other bands, so no split-off energy is given."]}, "run_times": {"this_property": ["r²SCAN+SOC single point with band energies (68 atoms, 12 k-points, with a search for the band edges over many further k-points): 99 s on 16 vCPUs (AMD EPYC)."]}}